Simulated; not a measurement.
{"formula": "LaSbS2Br2", "space_group": "P2_1/c", "property": "relaxed structure and ground state", "method": {"name": "r²SCANh", "program": "dft", "in_general": "The crystal is relaxed with density functional theory in a plane-wave PAW code, using r²SCANh, a hybrid of r²SCAN with a tenth of exact exchange, with spin. DFT starts from a learned potential's guess (PET-MAD or PET-OMat) where that lies near the starting structure, and from the starting structure too where the guess goes far. A few collinear magnetic orders are tried wherever a moment survives, and the relaxation keeps the starting symmetry unless such an order lowers it. All this is at 0 K, for perfectly ordered crystals, without zero-point energy, spin–orbit coupling, a Hubbard U or long-range dispersion forces. Here r²SCAN relaxes each crystal first and searches its magnetic orders. r²SCANh then relaxes it again on a coarser k-mesh, and its energy is corrected to the usual mesh by the change that r²SCAN shows between the two. That leaves an error of about 2 meV per atom in an insulator, and up to 20 in a metal. Where both functionals give a crystal no moments and a gap of over 0.15 eV, and r²SCAN shows that the coarser mesh displaces its structure, that is corrected in the same way."}, "structure": {"cell": {"a": 8.789, "b": 9.314, "c": 17.939, "beta": 103.75}, "sites": [["La", "4e", 0.1147, 0.139, 0.2374], ["La", "4e", 0.3776, 0.635, 0.2548], ["Sb", "4e", 0.2241, 0.6624, 0.9412], ["Sb", "4e", 0.2264, 0.0417, 0.9466], ["S", "4e", 0.0247, 0.6498, 0.4437], ["S", "4e", 0.1605, 0.6626, 0.8032], ["S", "4e", 0.1615, 0.0595, 0.8085], ["S", "4e", 0.4234, 0.6486, 0.4446], ["Br", "4e", 0.0583, 0.6321, 0.1318], ["Br", "4e", 0.3396, 0.5546, 0.6627], ["Br", "4e", 0.344, 0.1711, 0.6686], ["Br", "4e", 0.4206, 0.1336, 0.3639]], "relaxed_in": "r²SCANh", "starting_structure": "a measured one from the Crystallography Open Database", "before_relaxation": {"space_group": "P2_1/c", "cell": {"a": 8.785, "b": 9.236, "c": 17.372, "beta": 104.09}, "sites": [["La", "4e", 0.1139, 0.1351, 0.2366], ["La", "4e", 0.3776, 0.6301, 0.2555], ["Sb", "4e", 0.2269, 0.6602, 0.946], ["Sb", "4e", 0.2304, 0.0446, 0.9536], ["S", "4e", 0.027, 0.6493, 0.4481], ["S", "4e", 0.1606, 0.666, 0.804], ["S", "4e", 0.1632, 0.0655, 0.8117], ["S", "4e", 0.4266, 0.6484, 0.448], ["Br", "4e", 0.0549, 0.6247, 0.1274], ["Br", "4e", 0.3385, 0.5607, 0.6593], ["Br", "4e", 0.3421, 0.1756, 0.6652], ["Br", "4e", 0.4224, 0.1276, 0.3679]]}}, "values": {"volume_Å3_per_atom": 29.72, "density_g_per_cm3": 4.51, "formation_energy_eV_per_atom": -1.564, "band_gap_eV": 3.13, "least_direct_gap_eV": 3.16, "magnetic_order": "none"}, "measured": ["Measured at an unlisted temperature: a = 8.785 Å, b = 9.236 Å, c = 17.372 Å and β = 104.09° (Gout et al., Journal of Solid State Chemistry 158, 218, 2001; COD 1526152). The relaxed volume is 4.3% larger. In the measured cell, the relaxed fractional coordinates put every atom within 0.13 Å of its measured place."], "notes_on_the_results": {"notes": ["Relaxed LaSbS₂Br₂: space group P2_1/c, 48 atoms in the primitive cell, 29.72 Å³ per atom, 4.51 g/cm³", "Neighbours: La1 has 5 S at 2.99 to 3.19 Å and 4 Br at 3.08 to 3.20 Å. La2 has 3 S (1 at 2.95, 1 at 2.96 and 1 at 3.33 Å) and 6 Br at 3.08 to 3.31 Å [LaS₃Br₆ tricapped trigonal prism]. Sb1 and Sb2 have 3 S at 2.40 to 2.51 Å [SbS₃ trigonal pyramid]. S1 and S4 have 2 Sb at 2.47 to 2.51 Å (90 to 91° apart) and 1 La at 3.19 to 3.33 Å. S2 and S3 have 1 Sb at 2.40 to 2.41 Å and 3 La at 2.95 to 3.07 Å. Br1 and Br4 have 2 La at 3.08 to 3.13 Å (89 to 92° apart). Br2 has 3 La (1 at 3.12, 1 at 3.20 and 1 at 3.31 Å). Br3 has 3 La (1 at 3.09, 1 at 3.15 and 1 at 3.22 Å). The shortest Sb–Sb distance is 3.53 Å.", "The strongest bonds, judged by their lengths, form layers, and the shortest contact between those is Sb–S at 3.38 Å.", "Formation energy: −1.564 eV per atom, from double hcp La (space group P6_3/mmc), rhombohedral Sb (space group R-3m), orthorhombic S₈ (space group Fddd) and solid Br₂ (space group Cmce).", "Magnetism: no moments.", "r²SCAN had relaxed the crystal to 29.61 Å³ per atom.", "Band gap (r²SCANh): 3.13 eV, indirect, from a point near k = (0.5, 0.25, 0) to a point near k = (0.21, 0, −0.51). At their nearest, the two edges' k-points lie 0.30 Å⁻¹ apart. The least direct gap is 3.16 eV, at a point near k = (0.27, 0, −0.55). On this structure r²SCAN's gap is 2.55 eV, and its least direct gap is 2.59 eV. Here k is in the reciprocal axes of the conventional cell."]}, "run_times": {"this_calculation": ["The learned potential PET-MAD, first guess at the structure, which DFT may not use (48 atoms): 16 s on 4 vCPUs (AMD EPYC).", "r²SCAN single point, 2 runs (48 atoms): 22 s (36 k-points) and 32 s (12 k-points, spin-polarised) on 16 vCPUs (AMD EPYC).", "r²SCAN single point (48 atoms, 4 k-points): 35 s on 4 vCPUs (Intel Xeon).", "r²SCAN relaxation, 2 runs (48 atoms): 28 s (36 k-points, 2 steps) and 1.8 min (12 k-points, 8 steps) on 16 vCPUs.", "r²SCANh relaxation (48 atoms, 4 k-points, 6 steps): 6.9 min on 32 vCPUs (Intel Xeon).", "r²SCAN single point with band energies, 3 runs (48 atoms, 12 k-points): from 38 s (bands at 38 k-points) to 80 s (bands at 44 k-points) on 16 vCPUs, summing to 2.7 min.", "r²SCANh single point with band energies (48 atoms, 4 k-points, bands at 3 k-points): 1.7 min on 32 vCPUs (AMD EPYC).", "Together these used 6.2 vCPU-hours."]}}